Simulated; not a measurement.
{"formula": "Ti8Al4C3O", "space_group": "P-3m1", "property": "Bader charges", "method": {"name": "r²SCAN, with Bader's analysis of the density", "program": "our DFT code", "known_error": "In our tests on over 100 crystals, our DFT code's and VASP's mean charges of an element differed by 0.01 e in the median, and by about 0.3 e at most, in perchlorates, where our DFT code's match a calculation with all the electrons."}, "notes": ["Sites are numbered by element in the order of the structure's list, and are given only where an element's atoms differ by 0.05 e or more.", "A Bader charge is not an oxidation state: in a salt it's usually smaller, and in an alloy it also counts how the atoms share the space.", "Our own script averages the atoms' charges, and gives any maximum of the density on a bond between two like atoms of a non-metal or metalloid to those atoms.", "Electrons between the atoms, as in an electride, count as an atom's unless the density has a maximum there."], "values": {"mean_charges_e": {"Ti": 1.37, "Al": -0.82, "C": -2.05, "O": -1.51}, "charges_of_unlike_sites_e": {"Ti1": 1.44, "Ti2": 1.44, "Ti3": 1.16, "Ti4": 1.43}, "mean_basin_volumes_Å3": {"Ti": 10.3, "Al": 21.7, "C": 12.7, "O": 10.4}}, "structure": {"cell": {"a": 3.028, "c": 27.436}, "sites": [["Ti", "2d", "1/3", "2/3", 0.042], ["Ti", "2d", "1/3", "2/3", 0.2091], ["Ti", "2d", "1/3", "2/3", 0.5445], ["Ti", "2d", "1/3", "2/3", 0.7067], ["Al", "2d", "1/3", "2/3", 0.3763], ["Al", "2d", "1/3", "2/3", 0.8746], ["C", "1a", 0, 0, 0], ["C", "2c", 0, 0, 0.2509], ["O", "1b", 0, 0, 0.5]], "relaxed_in": "r²SCAN", "starting_structure": "a calculated one, made by putting other elements into a structure from the Materials Project or the Crystallography Open Database and relaxing it with the learned potential PET-OMat"}, "ground_state": {"method": "r²SCAN", "program": "our DFT code", "energy_above_hull_meV_per_atom": 30, "magnetic_order": "none"}, "run_times": {"this_property": ["Our DFT code, r²SCAN single point with Bader charges (16 atoms, 512 k-points): 13 s on 16 vCPUs (AMD EPYC)."]}}